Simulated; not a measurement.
{"formula": "NaNbO3", "space_group": "Pna2_1", "property": "electric field gradients and quadrupole couplings", "method": {"name": "r²SCAN", "program": "dft", "known_error": "In our tests on 74 crystals, 83 quadrupole couplings of various elements lay typically 10% from the measured ones, and within 25% four times in five, though small ones can be far off."}, "notes": ["The gradients are for atoms at rest. Vzz is the tensor's principal value of largest size. A coupling is the size of eQVzz/h, for the isotope's tabulated quadrupole moment Q (Stone, IAEA, INDC(NDS)-0833, 2021). A site's number counts its element's sites in the structure's order.", "The remaining notes are on the crystal's structure and ground state.", "The gap in r²SCAN is typically 20 to 30% too narrow, by our tests."], "caution": "Some of these results are doubtful; see the notes after them.", "values": {"sites": {"Na": {"Vzz_1e21_V_per_m2": -0.63, "asymmetry": 0.79, "Vzz_axis": "at 33° to its shortest bond (to O)", "isotope": "23Na", "quadrupole_coupling_size_MHz": 1.59, "highest_NQR_line_MHz": 0.871}, "Nb": {"Vzz_1e21_V_per_m2": 2.59, "asymmetry": 0.59, "isotope": "93Nb", "quadrupole_coupling_size_MHz": 20.0, "highest_NQR_line_MHz": 3.24}, "O1": {"Vzz_1e21_V_per_m2": 0.95, "asymmetry": 0.89, "isotope": "17O", "quadrupole_coupling_size_MHz": 0.591, "highest_NQR_line_MHz": 0.159}, "O2": {"Vzz_1e21_V_per_m2": 1.59, "asymmetry": 0.34, "isotope": "17O", "quadrupole_coupling_size_MHz": 0.983, "highest_NQR_line_MHz": 0.289}, "O3": {"Vzz_1e21_V_per_m2": 1.87, "asymmetry": 0.63, "isotope": "17O", "quadrupole_coupling_size_MHz": 1.16, "highest_NQR_line_MHz": 0.326}}}, "measured": ["Measured on NaNbO3 (Pmc21): field gradient asymmetry 0.7 (for Nb, give or take 0.1, by nuclear magnetic resonance).", "Measured on NaNbO3 (Pmc21): quadrupole coupling 2.1 MHz (for Na, for ²³Na, the larger of two sites, by nuclear magnetic resonance, on a sample made by solid-state synthesis).", "Measured on NaNbO3 (Pmc21): quadrupole coupling 20.3 MHz (for Nb, for ⁹³Nb, by nuclear magnetic resonance)."], "structure": {"cell": {"a": 5.516, "b": 5.442, "c": 7.889}, "sites": [["Na", "4a", 0.0254, 0.0064, 0], ["Nb", "4a", 0.0085, 0.4973, 0.2492], ["O", "4a", 0.0149, 0.4277, 0.4806], ["O", "4a", 0.2031, 0.7915, 0.2659], ["O", "4a", 0.224, 0.7837, 0.6927]], "relaxed_in": "r²SCAN", "starting_structure": "a calculated one from the Materials Project"}, "ground_state": {"method": "r²SCAN", "program": "dft", "energy_above_hull_meV_per_atom": 0, "magnetic_order": "none"}, "notes_on_the_results": {"notes": ["Where the asymmetry is near 1, Vzz's sign and axis say little."]}, "run_times": {"this_property": ["r²SCAN single point with electric field gradients (20 atoms, 150 k-points): 26 s on 4 vCPUs (AMD EPYC)."]}}